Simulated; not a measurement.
{"formula": "FeAlF6", "space_group": "R-3", "property": "relaxed structure and formation energy", "method": {"name": "r²SCAN+U (U = 2.5 eV on Fe)", "program": "dft", "known_error": "On oxides and halides with a U in our tests, it missed measured formation enthalpies by 0.03 eV per atom and volumes by 1% on average. Its competing phases and elements may have used any of our builds. Put on one zero, their energies agreed within 0.13 meV per atom in nine of ten, but about one magnetic run in fifty ended in another state."}, "notes": ["A learned potential took the relaxation's first steps, and DFT finished it. No distortion of lower symmetry was looked for, except any that an order of spins or orbitals brings, so the crystal may be unstable against one.", "The hull is built from a list of measured and predicted phases of these elements, in the same method. Most of those were relaxed by a learned potential and then loosely by DFT, which in a few left the potential's cell as it was.", "The energies of the metals with a U, and of O₂, F₂ and Cl₂, each have a shift that is fitted to measured formation enthalpies.", "In our tests on fluorides of Cr and Co, the method favoured the metal's higher valence by about 0.2 eV per metal atom, which bears on the energy above the hull.", "The formation energy is relative to Fe's fitted energy, fcc Al and F₂'s fitted energy.", "Our list of phases has no other structure of this formula, so none was compared.", "Its gap is called direct or indirect in the zone of the magnetic cell, which is twice as large as the crystal's primitive cell and folds its bands.", "In our tests on five chlorides and bromides, the gap in r²SCAN with a U was up to 1.5 eV too narrow. We have tested no fluoride, whose gap may be several eV too narrow.", "r²SCAN+U can choose the wrong magnetic order, or give one to a crystal that really has none."], "structure": {"cell": {"a": 4.987, "c": 12.973}, "sites": [["Fe", "3a", 0, 0, 0], ["Al", "3b", 0, 0, 0.5], ["F", "18f", 0.013, 0.4046, 0.247]], "relaxed_in": "r²SCAN+U (U = 2.5 eV on Fe)", "before_relaxation": {"source": "a calculated one from the Alexandria database", "space_group": "R-3", "cell": {"a": 5.123, "c": 13.101}, "sites": [["Fe", "3a", 0, 0, 0], ["Al", "3b", 0, 0, 0.5], ["F", "18f", 0.0122, 0.4218, 0.2471]]}}, "values": {"formation_energy_eV_per_atom": -3.248, "energy_above_hull_meV_per_atom": 13, "band_gap_eV": 4.22, "gap_is_direct": true, "least_direct_gap_eV": 4.22, "density_g_per_cm3": 3.51, "volume_Å3_per_atom": 11.64, "magnetic_order": "antiferromagnetic", "kind_of_order_is_decided_in_this_method": true, "net_moment_μB_per_formula_unit": 0.0, "dimensions_of_bonding": 3, "is_polar": false, "nearest_neighbours_Å": {"Al–F": 1.81, "Fe–F": 1.94}, "neighbours": {"Fe": "6 F at 1.94 Å [FeF₆ octahedron]", "Al": "6 F at 1.81 Å [AlF₆ octahedron]", "F": "1 Al at 1.81 Å and 1 Fe at 1.94 Å (Al–F–Fe 148°)"}, "shortest_distances_of_other_pairs_Å": {"Fe–Al": 3.6}, "lowest_mixture_of_other_formulas": [{"formula": "AlF3", "space_group": "R-3c", "share_of_atoms": 0.5, "formation_energy_eV_per_atom": -3.886, "structure_is_from": "the Materials Project"}, {"formula": "FeF3", "space_group": "R-3c", "share_of_atoms": 0.5, "formation_energy_eV_per_atom": -2.638, "structure_is_from": "the Materials Project"}], "energy_above_that_mixture_meV_per_atom": 13}, "notes_on_the_results": {"notes": ["Through its 6 F, Fe shares corners with 6 Al. Through its 6 F, Al shares corners with 6 Fe.", "Occupations of the d shells' natural orbitals, out of 1 for each spin, with U = 2.5 eV on Fe: Fe, majority 0.99 × 5 and minority 0.18 × 2, 0.08, 0.07 × 2."]}, "run_times": {"relaxation_and_ground_state": ["The learned potential PET-OMat, first guess at the structure, which DFT may not use (8 atoms): 10 s on 4 vCPUs (AMD EPYC).", "r²SCAN+U single point, 8 runs: from 5 s (8 atoms, 100 k-points, light settings) to 12 s (8 atoms, 8×8×8 k-mesh, spin-polarised) on 4 vCPUs (AMD EPYC), summing to 61 s.", "r²SCAN+U single point, 3 runs (16 atoms, spin-polarised): from 7 s (64 k-points, light settings) to 9 s (256 k-points) on 16 vCPUs (AMD EPYC), summing to 24 s.", "r²SCAN+U relaxation (8 atoms, 98 k-points, spin-polarised, 7 steps): 14 s on 4 vCPUs (AMD EPYC).", "r²SCAN+U single point with band energies, 2 runs (16 atoms, 256 k-points, spin-polarised): 10 s (bands at 63 k-points) and 12 s (bands at 78 k-points) on 16 vCPUs (AMD EPYC).", "Together these used 18 vCPU-minutes."]}}